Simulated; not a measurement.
{"formula": "SrMnZrN3", "space_group": "P2_1/m", "property": "magnetocrystalline anisotropy and orbital moments", "method": {"name": "r²SCAN with spin–orbit coupling, in the projected form, by second variation", "program": "dft", "known_error": "Our tests hardly cover such a crystal, and so don't give its error. r²SCAN has no unique form for spins that can tilt. On 60 random magnets with small cells, in the DFT code but with older PAW data and coarser k-meshes, the spin–orbit part in its multicollinear form, which we trust less, differed from the projected form's by a median of 21%, and had the other sign for 6. In the projected form, second variation came within 10% of self-consistent runs for 56 of the 58 of those that had both."}, "notes": ["In the calculated order, spins are opposed in all of the Mn–Mn pairs at 2.49 Å and in none at 3.46 Å. The real crystal's pattern can be another.", "None of the insulators with first-row d³ or high-spin d⁵ ions that we set against measurement had a measured anisotropy over 0.3 meV per magnetic atom. Where the calculated one was larger, PBE and r²SCAN have differed by as much as a factor of two or three.", "The anisotropy is for 0 K, and includes the dipolar energy. We haven't tested the orbital moments against measurements.", "The remaining notes are on the crystal's structure and ground state.", "r²SCAN can choose the wrong magnetic order, or give one to a crystal that really has none."], "caution": "Some of these results are doubtful; see the notes after them.", "values": {"anisotropy_constant_MJ_per_m3": 0.71, "anisotropy_energy_meV_per_magnetic_atom": 0.41, "easy_axis": "[1 0 −0.46]", "hard_axis": "b", "direction_is_clear_of_the_known_error": null, "orbital_moments_μB": {"spins along [1 0 −0.46]": {"Mn": -0.011}, "spins along [0.74 0 1]": {"Mn": -0.002}}}, "structure": {"cell": {"a": 7.063, "b": 3.457, "c": 7.799, "beta": 103.68}, "sites": [["Sr", "2e", 0.1831, 0.25, 0.1943], ["Mn", "2e", 0.0874, 0.25, 0.6041], ["Zr", "2e", 0.6532, 0.25, 0.1405], ["N", "2e", 0.1306, 0.25, 0.8536], ["N", "2e", 0.5574, 0.25, 0.8638], ["N", "2e", 0.8343, 0.25, 0.4409]], "relaxed_in": "r²SCAN", "starting_structure": "a calculated one from the Alexandria database"}, "ground_state": {"method": "r²SCAN", "program": "dft", "energy_above_hull_meV_per_atom": 86, "magnetic_order": "antiferromagnetic"}, "notes_on_the_results": {"notes": ["These values may be far off, even in sign, since it is an insulator whose Mn has 4 of one spin's d orbitals, and none of the other's, over 80% full.", "Spin–orbit coupling is added to the collinear state by second variation. In r²SCAN the spin moments within atomic spheres are Mn ±2.53 μB. Without spin–orbit coupling, and on a rough k-mesh, the gap is about 0.3 eV.", "The easiest direction comes out as [1 0 −0.46]. Spins along [0.74 0 1] cost 0.41 meV per magnetic atom more, and along b, the hardest, 0.49. The barrier between the first two is K = 0.71 MJ/m³.", "In meV per magnetic atom, the energy along [0.74 0 1] less that along [1 0 −0.46] is made of +0.364 from spin–orbit coupling in second variation and +0.045 from the dipolar fields between the atoms (without a sample's shape). Half the change in each element's spin–orbit energy is Sr +0.003, Mn +0.390, Zr −0.036, N +0.005. That splits what two elements cause together equally between them, and would add up to the first part if second order were exact.", "Orbital moments are means over a site's atoms, projected on orthogonalised (Löwdin) atomic orbitals, in second variation, and positive where parallel to the atom's spin.", "The dipolar part is summed over the spin density of the run without spin–orbit coupling. It leaves out each atom's field on itself, taking an atom to be all the points that lie nearest to it. With touching spheres as the atoms, it would be +0.062 meV per magnetic atom, in place of +0.045.", "In its projected form, r²SCAN sees the spin density only along the direction that is being tested, so a tilt of the spins away from that direction has no exchange field.", "The finest k-mesh has 640 points, with a smearing of 0.05 eV. The directions are compared by their free energies at that smearing. The PAW data and the cutoff, of 561 eV, are the defaults of the DFT code.", "The remaining notes are on the crystal's structure and ground state.", "Calculated moments can open a gap as narrow as this crystal's in one that is really a metal, as r²SCAN's do in TaSe₂, though a real gap may also be wider."]}, "run_times": {"this_property": ["r²SCAN single point (12 atoms, 80 k-points, spin-polarised): 57 s on 4 vCPUs (Intel Xeon).", "NumPy and SciPy, dipolar sum over the spin density: 14 s on 4 vCPUs (Intel Xeon).", "r²SCAN single point with force-theorem magnetic anisotropy, continued from the converged state, 2 runs (12 atoms, 80 k-points, spin-polarised): 2.2 min and 9.2 min (640-point k-mesh for the non-self-consistent bands) on 4 vCPUs (Intel Xeon).", "Together these used 50 vCPU-minutes."]}}